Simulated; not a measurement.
{"formula": "MnCo5Zn2", "space_group": "I4/mmm", "property": "magnetic moments under pressure", "method": {"name": "r²SCAN, from cells of slightly less and more volume with the shape and atoms relaxed, at 0 K", "program": "dft", "known_error": "In our tests of r²SCAN on three strongly magnetic metals, the net moment's fall with pressure was within 12% of the measured one in two of them, but three times too small in YFe₂, and in 29 crystals whose d ln m/d ln V was 1 or more, another meta-GGA found no magnetic order in half, and typically differed by a factor of two in the rest."}, "notes": ["The remaining notes are on the crystal's structure and ground state.", "r²SCAN puts the magnetic metals Cr, Fe and Co too low in energy beside many of their compounds, so one that has been made can seem unstable, most of all where that element is among its competing phases.", "r²SCAN can give a metal moments that are too large, or that the real one lacks, and can choose the wrong order."], "values": {"log_moment_slope_with_log_volume": 0.64, "hydrostatic_bulk_modulus_GPa": 166}, "structure": {"cell": {"a": 4.051, "c": 11.364}, "sites": [["Mn", "2a", 0, 0, 0], ["Co", "2b", 0, 0, 0.5], ["Co", "8g", 0, 0.5, 0.1199], ["Zn", "4e", 0, 0, 0.25]], "relaxed_in": "r²SCAN", "starting_structure": "a calculated one from the Alexandria database"}, "ground_state": {"method": "r²SCAN", "program": "dft", "energy_above_hull_meV_per_atom": 67, "magnetic_order": "antiferromagnetic"}, "notes_on_the_results": {"notes": ["With 2% less and more volume (steps of 0.02 in ln V), and the shape and atoms relaxed, in the same magnetic order, the pressure changes by +3.48 and −3.15 GPa, which is a bulk modulus of 166 GPa. Each 1% of volume changes a by 0.32% and c by 0.37%.", "The integral of the spin density's size, which is 1.61 μB per atom, changes by −1.29% when squeezed and by +1.29% when stretched, so d ln m/d ln V is 0.64."]}, "run_times": {"this_property": ["r²SCAN relaxation in a fixed cell, 5 runs (16 atoms, 432 k-points, spin-polarised): from 24 s (1 step) to 41 s (3 steps) on 16 vCPUs (Intel Xeon), summing to 2.6 min."]}}